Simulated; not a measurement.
{"formula": "CaAuAl", "space_group": "P4/nmm", "property": "optical response and colour of a metal", "method": {"name": "r²SCAN", "program": "dft", "known_error": "In our tests on 21 metals, its reflectance near 633 nm missed the measured one by 4 percentage points in the median, but by 19 to 28 in copper, TiN and AuAl₂, and in an earlier test by 38 in VN."}, "notes": ["The spectrum is that of independent particles, without local fields or spin–orbit coupling. The free electrons' damping isn't calculated, but taken as 0.1 eV. The transitions between bands are smeared by 0.1 eV, and their lifetimes, which would smooth peaks and dips, are left out.", "A reflectance is a flat surface's at normal incidence, and the colour is that of its mirror reflection in daylight. They and ε are means over polarisations. The film is free-standing and has that mean ε, and the sunlight is AM1.5G. The sphere is far smaller than the wavelength, and a value for a range is a mean over photon energy. The dip is the lowest clear local minimum from 390 to 750 nm, and its place is only rough.", "r²SCAN puts the filled d bands of Au too high, so any transitions from them begin too low, in a true metal by some tenths of an eV.", "The lowest plasmon is taken as the first energy at which ε₁ rises through zero with an ε₂ under 2, or under 5 if that zero is sharp. The strongest peak of energy loss can lie far higher. Over 8 eV ε₁ often grazes zero, so the plasmon can be many eV wide, and another zero could have counted. Its energy hasn't been tested against measurement."], "caution": "The crystal's structure or ground state is in some doubt; see the notes after the results.", "structure": {"origin_choice": 2, "cell": {"a": 4.341, "c": 7.052}, "sites": [["Ca", "2c", 0.25, 0.25, 0.3479], ["Au", "2c", 0.25, 0.25, 0.795], ["Al", "2a", 0.75, 0.25, 0]], "relaxed_in": "r²SCAN", "starting_structure": "a calculated one from the Alexandria database"}, "values": {"unscreened_plasma_energy_of_free_electrons_eV": 5.33, "least_unscreened_plasma_energy_over_polarisations_eV": 2.56, "polarisation_of_plasmon_and_onset": "across c", "lowest_plasmon_eV": 9.1, "interband_onset_eV": null, "reflectance_percent": {"450 nm": 62, "550 nm": 58, "633 nm": 55, "650 nm": 55}, "permittivity_at_633_nm": {"ε1": 3.2, "ε2": 15}, "dip_in_reflectance": {"wavelength_nm": 660, "reflectance_percent": 55}, "interband_ε2": {"0.5 eV": 32, "0.75 eV": 12, "1 eV": 10, "1.25 eV": 14, "1.5 eV": 15, "2 eV": 16, "3 eV": 8.5, "5 eV": 5.2}, "colour_CIELAB": {"L*": 81, "a*": -1, "b*": -5, "C*": 5}, "sunlight_absorbed_by_an_opaque_piece_percent": 37, "daylight_through_a_10_nm_film_percent": 22, "width_of_hyperbolic_range_eV": 0.38, "absorption_of_a_small_sphere_in_water_um2_per_um3": {"400 to 700 nm": 19, "700 to 1350 nm": 5.2}, "mean_interband_ε2_from_800_to_2500_nm": 14}, "ground_state": {"method": "r²SCAN", "program": "dft", "energy_above_hull_meV_per_atom": 38, "magnetic_order": "none"}, "notes_on_the_results": {"notes": ["The free electrons' plasma energy is 5.33 eV (6.3 across c and 2.6 along c). The plasmon is given for light polarised across c, where the crystal conducts best. That polarisation's ε₁ first rises through zero at 4.33 eV, but with an ε₂ of 3.8 that is too damped to count as a plasmon. With such a loss a zero counts only if its width is under a fifth of its energy, and this one's width is 2.73 eV. The lowest zero that is sharp, or has little loss, is the plasmon at 9.10 eV.", "Up to 8 eV, the mean ε₂ of the transitions between bands has local peaks of 23 at 2.3 eV and 5.4 at 4.8 eV. For light polarised across c, the ε₂ of the transitions between bands is already over 1 at 0.3 eV, the lowest energy that is looked at, so no onset is given. A clear window, in which it stays under 1 just above the plasmon, is looked for only where the plasmon lies under 5 eV.", "At 633 nm, by axis, ε is −5.7 + 12i across c and 21 + 21i along c. Depending on the polarisation, it reflects 57% across c and 51% along c, a contrast of 6 points.", "Between 0.5 and 5 eV, a small sphere of it in water absorbs with its most prominent peak at 3.64 eV, where its cross-section for each volume is 97 μm² per μm³ and ε is −3.0 + 3.8i for the polarisation that absorbs most. The sphere's plasmon needs ε₁ near −3.5 and a small ε₂.", "From 0.89 eV to 1.27 eV the crystal is hyperbolic: ε₁ is negative for one polarisation and positive for another, and in both larger in size than ε₂. The loss matters least at 1.04 eV, where ε is −27 + 14i across c and 15 + 11i along c. Its lower end is set by the positive ε₁, and just beyond it ε is 10 + 10i along c. Its upper end is set by the negative ε₁, and just beyond it ε is −16 + 16i across c.", "The remaining notes are on the crystal's structure and ground state.", "The crystal lies 38 meV per atom above another structure of this formula, one from the Materials Project in space group Pnma."]}, "run_times": {"this_property": ["r²SCAN single point with independent-particle optics (6 atoms, 432 k-points, 82 bands, k·p interpolation between the k-points): 24 s on 4 vCPUs (AMD EPYC)."]}}